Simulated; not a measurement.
{"formula": "Rb2NaInF6", "space_group": "Fm-3m", "property": "spin–orbit splittings at the band edges", "method": {"name": "r²SCAN with spin–orbit coupling", "program": "dft", "known_error": "In our tests on 11 semiconductors with no atom heavier than tellurium, r²SCAN's split-off energies were typically 5% under the measured ones (in Carrier and Wei, arXiv:cond-mat/0403409), while its gaps are usually too narrow, and its spin splittings have had only one test against measurement (Sakano et al., arXiv:1205.3005)."}, "notes": ["The bands, and so the gap, were made self-consistent with spin–orbit coupling, with no atom moved.", "The crystal has an inversion, which with time reversal keeps every level twofold, so no band's spins are split.", "The remaining notes are on the crystal's structure and ground state.", "The gap of a halide in r²SCAN is typically 25 to 35% too narrow, by our tests."], "structure": {"cell": {"a": 8.658}, "sites": [["Rb", "8c", 0.25, 0.25, 0.25], ["Na", "4a", 0, 0, 0], ["In", "4b", 0.5, 0.5, 0.5], ["F", "24e", 0.2602, 0, 0]], "relaxed_in": "r²SCAN", "starting_structure": "a calculated one from the Materials Project"}, "values": {"r²SCAN_gap_without_the_coupling_eV": 6.46, "r²SCAN_gap_with_the_coupling_eV": 6.45, "valence_top_at": "L", "conduction_bottom_at": "Γ", "valence_spin_splitting_meV": 0, "valence_spin_splitting_coefficient_α_eV_Å": 0, "conduction_spin_splitting_meV": 0, "conduction_spin_splitting_coefficient_α_eV_Å": 0}, "ground_state": {"method": "r²SCAN", "program": "dft", "energy_above_hull_meV_per_atom": 0, "magnetic_order": "none"}, "notes_on_the_results": {"notes": ["Without the coupling, neither edge is a threefold level that lies clear of the other bands, so no split-off energy is given."]}, "run_times": {"this_property": ["r²SCAN+SOC single point with band energies (10 atoms, 4×4×4 k-mesh, with a search for the band edges over many further k-points): 6 s on 16 vCPUs (AMD EPYC)."]}}